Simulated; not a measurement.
{"formula": "C4H10BClN2O", "space_group": "P-1", "property": "Bader charges", "method": {"name": "r²SCAN+rVV10, with Bader's analysis of the density", "program": "our DFT code", "known_error": "In our tests on over 100 crystals, our DFT code's and VASP's mean charges of an element differed by 0.01 e in the median, and by about 0.3 e at most, in perchlorates, where our DFT code's match a calculation with all the electrons."}, "notes": ["Sites are numbered by element in the order of the structure's list, and are given only where an element's atoms differ by 0.05 e or more.", "A Bader charge is not an oxidation state: in a salt it's usually smaller, and in an alloy it also counts how the atoms share the space.", "Our own script averages the atoms' charges, and gives any maximum of the density on a bond between two like atoms of a non-metal or metalloid to those atoms.", "The remaining notes are on the crystal's structure and ground state.", "In a crystal of molecules, the gap in r²SCAN+rVV10 was typically 35 to 45% narrower than by G₀W₀ in our tests."], "structure": {"cell": {"a": 6.241, "b": 6.373, "c": 9.268, "alpha": 84.87, "beta": 86.96, "gamma": 78.56}, "sites": [["C", "2i", 0.1377, 0.2879, 0.1737], ["C", "2i", 0.2747, 0.8039, 0.5063], ["C", "2i", 0.3015, 0.2687, 0.7463], ["C", "2i", 0.313, 0.0924, 0.1542], ["H", "2i", 0.1078, 0.324, 0.2861], ["H", "2i", 0.143, 0.7197, 0.4895], ["H", "2i", 0.133, 0.8644, 0.2417], ["H", "2i", 0.1815, 0.4256, 0.1097], ["H", "2i", 0.2406, 0.8877, 0.6047], ["H", "2i", 0.3173, 0.0454, 0.0439], ["H", "2i", 0.4312, 0.692, 0.5137], ["H", "2i", 0.4231, 0.5402, 0.293], ["H", "2i", 0.4571, 0.6716, 0.0928], ["H", "2i", 0.4711, 0.1291, 0.1769], ["B", "2i", 0.4659, 0.6933, 0.2204], ["O", "2i", 0.2832, 0.9731, 0.3952], ["N", "2i", 0.1276, 0.2442, 0.725], ["N", "2i", 0.2867, 0.9011, 0.2514], ["Cl", "2i", 0.1187, 0.7448, 0.8931]], "relaxed_in": "r²SCAN+rVV10", "starting_structure": "a measured one from the Crystallography Open Database"}, "values": {"mean_charges_e": {"C": 0.35, "H": -0.01, "B": 1.98, "O": -0.73, "N": -1.11, "Cl": -0.31}, "charges_of_unlike_sites_e": {"C1": 0.1, "C2": 0.42, "C3": 0.56, "C4": 0.32, "H1": 0.1, "H2": 0.05, "H3": 0.5, "H4": 0.11, "H5": 0.08, "H6": 0.08, "H7": 0.04, "H8": -0.6, "H9": -0.58, "H10": 0.08, "N1": -1.4, "N2": -0.82}, "mean_basin_volumes_Å3": {"C": 9.1, "H": 6.6, "B": 2.6, "O": 13.7, "N": 15.2, "Cl": 28.0}}, "ground_state": {"method": "r²SCAN+rVV10", "program": "our DFT code", "energy_above_hull_meV_per_atom": 453, "magnetic_order": "none"}, "notes_on_the_results": {"notes": ["The remaining notes are on the crystal's structure and ground state.", "Its volume ends 6% smaller than in the measured structure from which it began. The calculation leaves out thermal and zero-point expansion."]}, "run_times": {"this_property": ["Our DFT code, r²SCAN+rVV10 single point with Bader charges (38 atoms, 108 k-points): 33 s on 16 vCPUs (Intel Xeon)."]}}